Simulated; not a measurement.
{"formula": "PuMoB4", "space_group": "Pbam", "property": "relaxed structure and formation energy", "method": {"name": "r²SCAN", "program": "dft", "known_error": "On compounds of Pa to Cm in our tests, with or without rVV10, it missed over 50 measured formation enthalpies by 0.07 to 0.08 eV per atom and 147 volumes by 2.2% on average."}, "notes": ["A learned potential took the relaxation's first steps, and DFT finished it. No distortion of lower symmetry was looked for, except any that an order of spins or orbitals brings, so the crystal may be unstable against one.", "The values with spin–orbit coupling rest on a further run, with no atom moved and the spins started along c. All the others leave it out. With Pa to Cm we haven't tested the coupling's effect on the formation energy, which can differ much between functionals.", "The hull is built from a list of measured and predicted phases of these elements, in the same method. Most of those were relaxed by a learned potential and then loosely by DFT, which in a few left the potential's cell as it was.", "In our tests the cohesive energies of 22 transition metals missed by 0.4 eV per atom on average, and a compound carries its elements' errors in proportion.", "In our tests the cohesive energies of Th to Cm missed by up to 1 eV per atom.", "The density takes Pu's mass number as 244.", "The states at the Fermi level are averaged over about 0.1 eV.", "A label such as B1 counts that element's sites, in the structure's order.", "A partly filled 5f shell has several states in r²SCAN, and a calculation can end in one that is up to 0.1 eV per atom above the lowest, with another gap and another ranking of the magnetic orders. In our tests, r²SCAN's volumes for metals with moments on plutonium ran from 6% too small to 10% too large.", "The moments on plutonium are the spins alone, without the orbital moment, which opposes the spin and is usually as large or larger. The real moments on plutonium, and their order, may be quite different, and in many such metals they vanish. With five 5f electrons plutonium's real moment is about 1 μB at most, and with six it is zero, so a larger spin here doesn't mean a larger real moment.", "Plutonium has no stable isotope, so this crystal is radioactive.", "DFT can miss strong correlation in the 5f bands of plutonium, so the real states at the Fermi level may be quite different.", "r²SCAN can give a metal moments that are too large, or that the real one lacks, and can choose the wrong order."], "structure": {"cell": {"a": 6.042, "b": 11.661, "c": 3.646}, "sites": [["Pu", "4g", 0.1223, 0.1509, 0], ["Mo", "4g", 0.1311, 0.4158, 0], ["B", "4h", 0.025, 0.6924, 0.5], ["B", "4h", 0.114, 0.5474, 0.5], ["B", "4h", 0.1343, 0.9687, 0.5], ["B", "4h", 0.2137, 0.814, 0.5]], "relaxed_in": "r²SCAN", "before_relaxation": {"source": "a calculated one from the Materials Project", "space_group": "Pbam", "cell": {"a": 6.013, "b": 11.686, "c": 3.631}, "sites": [["Pu", "4g", 0.1252, 0.1506, 0], ["Mo", "4g", 0.1311, 0.4145, 0], ["B", "4h", 0.0275, 0.6924, 0.5], ["B", "4h", 0.1161, 0.5469, 0.5], ["B", "4h", 0.1333, 0.967, 0.5], ["B", "4h", 0.2143, 0.8129, 0.5]]}}, "values": {"formation_energy_eV_per_atom": -0.569, "energy_above_hull_meV_per_atom": 4, "cohesive_energy_eV_per_atom": 6.17, "band_gap_eV": 0.0, "states_at_fermi_level_per_eV_per_atom": 0.42, "unenhanced_sommerfeld_coefficient_mJ_per_K2_per_mol_of_atoms": 1.0, "density_g_per_cm3": 9.91, "volume_Å3_per_atom": 10.7, "magnetic_order": "antiferromagnetic", "kind_of_order_is_decided_in_this_method": true, "net_moment_μB_per_formula_unit": 0.0, "formation_energy_with_spin_orbit_eV_per_atom": -0.586, "band_gap_with_spin_orbit_eV": 0.0, "states_at_fermi_level_with_spin_orbit_per_eV_per_atom": 0.47, "dimensions_of_bonding": 3, "is_polar": false, "nearest_neighbours_Å": {"B–B": 1.77, "Mo–B": 2.37, "Pu–B": 2.71}, "neighbours": {"Pu": "14 B at 2.71 to 2.85 Å and 4 Mo at 3.07 to 3.17 Å", "Mo": "10 B (2 at 2.37, 6 at 2.39 and 2 at 2.41 Å), 1 Mo at 2.52 Å and 4 Pu at 3.07 to 3.17 Å", "B1": "3 B (1 at 1.77, 1 at 1.82 and 1 at 1.88 Å), 2 Mo at 2.41 Å and 4 Pu (2 at 2.73 and 2 at 2.85 Å)", "B2": "3 B (2 at 1.77 and 1 at 1.78 Å), 4 Mo at 2.39 Å and 2 Pu at 2.71 Å", "B3": "3 B (2 at 1.78 and 1 at 1.87 Å), 2 Mo at 2.39 Å and 4 Pu (2 at 2.77 and 2 at 2.80 Å)", "B4": "3 B (1 at 1.82, 1 at 1.87 and 1 at 1.88 Å), 2 Mo at 2.37 Å and 4 Pu (2 at 2.76 and 2 at 2.81 Å)"}, "shortest_distances_of_other_pairs_Å": {"Pu–Pu": 3.65}, "lowest_mixture_of_other_formulas": [{"formula": "PuB4", "space_group": "P4/mbm", "share_of_atoms": 0.417, "formation_energy_eV_per_atom": -0.605, "structure_is_from": "the Materials Project"}, {"formula": "PuMoB3", "space_group": "P2_1/m", "share_of_atoms": 0.417, "formation_energy_eV_per_atom": -0.56, "structure_is_by_analogy": true}, {"formula": "MoB", "space_group": "I4_1/amd", "share_of_atoms": 0.167, "formation_energy_eV_per_atom": -0.525, "structure_is_from": "the Materials Project"}], "energy_above_that_mixture_meV_per_atom": 4}, "notes_on_the_results": {"notes": ["The formation energy is relative to distorted δ-Pu (not its usual form, antiferromagnetic in r²SCAN, unlike the real metal), bcc Mo and α-rhombohedral B.", "Another structure of this formula, one built by analogy with a form of ThMoB₄, in space group Cmmm, lies 9 meV per atom above the crystal.", "The relaxed crystal is itself among the listed phases, one from the Materials Project, and the Materials Project or the COD lists a sample in its space group."]}, "run_times": {"relaxation_and_ground_state": ["The learned potential PET-OMat, first guess at the structure, which DFT may not use (24 atoms): 12 s on 4 vCPUs (AMD EPYC).", "r²SCAN single point (24 atoms, 48 k-points, spin-polarised): 4.5 min on 4 vCPUs (AMD EPYC).", "r²SCAN single point, 16 runs (spin-polarised): from 40 s (24 atoms, 180 k-points, light settings) to 6.8 min (24 atoms, 360 k-points) on 16 vCPUs (AMD EPYC), summing to 39 min.", "r²SCAN single point, 2 runs (48 atoms, 96 k-points, spin-polarised, light settings): 9.4 to 11 min each on 32 vCPUs (AMD EPYC).", "r²SCAN relaxation, 3 runs (spin-polarised, 7 steps): from 4.6 min (48 atoms, 90 k-points) to 6.5 min (24 atoms, 162 k-points) on 16 vCPUs (AMD EPYC), summing to 16 min.", "r²SCAN single point, with its SCF unconverged, 2 runs (48 atoms, 96 k-points, spin-polarised, light settings): 5.2 to 9.2 min each on 16 vCPUs (AMD EPYC).", "r²SCAN single point with band energies (24 atoms, 360 k-points, bands at 190 k-points, spin-polarised): 8.8 min on 16 vCPUs (AMD EPYC).", "r²SCAN single point with density of states (24 atoms, 72 k-points, 576-point k-mesh for the density of states, spin-polarised): 2.8 min on 16 vCPUs (AMD EPYC).", "r²SCAN+SOC single point with density of states (24 atoms, 72 k-points, 576-point k-mesh for the density of states): 16 min on 16 vCPUs (AMD EPYC).", "Together these used 37 vCPU-hours."]}}